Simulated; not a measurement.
{"formula": "Rb2KF3", "space_group": "Immm", "property": "effective masses", "method": {"name": "r²SCAN without spin–orbit coupling or phonons, as the bare bands' conductivity masses, averaged over each edge's carriers at 300 K", "program": "The DFT code and BoltzTraP2 26.3.1", "known_error": "We have no test on bands as narrow as its holes', whose masses depend strongly on the functional, and whose real carriers often hop as small polarons, while in our tests the electrons' masses of 12 semiconductors were 8% off HSE06's."}, "notes": ["A carrier's mass is the harmonic mean over directions.", "The distance to the next band is the least at one k-point, among the states within 0.1 eV of the edge.", "Coordinates of k are in the reciprocal axes of the conventional cell.", "The remaining notes are on the crystal's structure and ground state.", "The gap of a halide in r²SCAN is typically 25 to 35% too narrow, by our tests."], "values": {"electron_mass_mₑ": 0.51, "electron_masses_by_direction_mₑ": {"along a": 0.5, "along b": 0.51, "along c": 0.51}, "electron_density_of_states_mass_mₑ": 0.5, "effective_density_of_conduction_states_at_300_K_per_cm3": 8.9e+18, "conduction_bottom_at": "Γ", "distance_to_the_next_conduction_band_eV": 2.27, "hole_mass_mₑ": 4.2, "hole_masses_by_direction_mₑ": {"along b": 1.6, "along a": 23, "along c": 33}, "hole_density_of_states_mass_mₑ": 18, "effective_density_of_valence_states_at_300_K_per_cm3": 2e+21, "valence_top_at": "zone-boundary point k = (0, 0, 1)", "distance_to_the_next_valence_band_eV": 0.0}, "structure": {"cell": {"a": 3.901, "b": 5.544, "c": 11.75}, "sites": [["Rb", "4i", 0, 0, 0.3325], ["K", "2a", 0, 0, 0], ["F", "2d", 0.5, 0, 0.5], ["F", "4j", 0.5, 0, 0.1567]], "relaxed_in": "r²SCAN", "starting_structure": "a calculated one from the Alexandria database"}, "ground_state": {"method": "r²SCAN", "program": "dft", "energy_above_hull_meV_per_atom": 6, "magnetic_order": "none"}, "notes_on_the_results": {"notes": ["The valence band comes within 0.02 eV of its top at Γ too."]}, "run_times": {"this_property": ["r²SCAN single point with band energies, 4 runs (6 atoms, 64 k-points): from 3 s (bands at 1 k-point) to 23 s (bands at 281 k-points) on 4 vCPUs, summing to 43 s.", "r²SCAN single point with band energies, 2 runs (6 atoms, 64 k-points, bands at 320 k-points): 5 to 23 s each on 16 vCPUs (Intel Xeon).", "BoltzTraP2, band interpolation and Boltzmann transport (6 atoms, 10 bands, 575 irreducible k-points): 10 s on 4 vCPUs (AMD EPYC).", "Together these used 11 vCPU-minutes."]}}